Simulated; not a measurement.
{"material": "amorphous Si₈₈Zr₁₂ oxynitride with 78% N", "family": "silicate glasses and oxynitrides", "design": {"base": "Si", "second": "Zr", "second_percent": 12, "third": null, "third_percent": 0, "fourth": null, "fourth_percent": 0, "nitrogen": 78}, "nominal_atomic_percent": {"N": 46.02, "O": 12.98, "Si": 36.08, "Zr": 4.92}, "method": "The learned potential PET-MAD-S 1.6 cooled 6 melts of about 100 atoms (starting temperature 3700 to 4300 K) at 82 to 94 K/ps, with its pressure corrected to DFT's, to 45% of their starting temperature, and then to 300 K in a few ps. r²SCAN+rVV10 then relaxed each glass's atoms and volume at 0 K. Springs kept the hot anions from pairing. So fast a quench leaves more disorder than a real glass has, and the composition may really crystallise or unmix. VASP then calculated the cells in r²SCAN+rVV10 at one k-point, without spin. A cell counts as relaxed if no force is over 0.15 eV/Å. A learned potential proposes how the ions follow a strain or a field, and directions in which it slides are pinned. That can leave one cell's modulus a fifth too high. The moduli are Voigt's averages, an upper bound. Neighbours are counted within 1.32 times the cation's usual distance to its three nearest anions, and their means are over the cations. The mean bond length averages each kind of bond's median. The formation energy is from the elements' crystals and molecules, whose runs had their own cutoff and k-meshes, with no correction. The electrons' responses are plain r²SCAN's. The spectrum is of independent electrons on a finer mesh, with the empty bands raised by HSE06's shift. Tauc's line is fitted where α is 30,000 to 200,000 per cm, and no gap is given where it ends well below the cells' lowest transitions. The index is at 633 nm, from ε∞ in a finite field, with that spectrum's dispersion.", "check_against_measurements": {"summary": "Against measurements on dense films and bulk glasses of oxides and oxynitrides, this method's mean error, and its root-mean-square error in a change, were: density 1% low and 5% (45 cases); Young's modulus 18% low and 21% (29 cases); index 1% high and 3% (34 cases); dielectric constant κ 3% low and 37% (76 cases); Tauc gap 13% low and 23% (31 cases, and 1 with no value). Over amorphous materials of all sorts, they were 1% high and 2% for 50 bond lengths, and 1% high and 13% for 53 coordination numbers. No formation energy or thermal conductivity was compared.", "properties": {"density": {"bar": "met", "least_change_taken_as_resolved": "12%"}, "Young's modulus": {"bar": "missed, with an error in a change of 21% (23% among films), against a bar of 11% and 64% for predicting no change", "least_change_taken_as_resolved": "26%"}, "refractive index": {"bar": "missed, with an error in a change of 4.1% among films, against a bar of 3.5% and 19% for predicting no change", "least_change_taken_as_resolved": "7%"}, "dielectric constant κ": {"bar": "missed, with an error in a change of 37% (45% among films), against a bar of 15% and 90% for predicting no change", "least_change_taken_as_resolved": "45%"}, "Tauc gap": {"bar": "missed, with an error in a change of 23%, against a bar of 9% and 39% for predicting no change", "least_change_taken_as_resolved": "26%"}, "mean bond length": {"bar": "missed, with an error in a change of 2.7% among films, against a bar of 2% and 22% for predicting no change", "least_change_taken_as_resolved": "4%"}, "mean coordination number": {"bar": "missed, with an error in a change of 13% (15% among films), against a bar of 10% and 69% for predicting no change", "least_change_taken_as_resolved": "17%"}}}, "density_g_per_cm3": {"mean": 3.375, "standard_error": 0.028, "cells": 6}, "youngs_modulus_gpa": {"mean": 207.725, "standard_error": 5.567, "cells": 6}, "refractive_index": {"mean": 2.073, "standard_error": 0.011, "cells": 4}, "static_dielectric_constant": {"mean": 10.459, "standard_error": 0.388, "cells": 4}, "tauc_gap_ev": {"mean": 3.498, "standard_error": 0.144, "cells": 4}, "mean_coordination": {"mean": 4.256, "standard_error": 0.029, "cells": 6}, "mean_bond_length_angstrom": {"mean": 1.805, "standard_error": 0.006, "cells": 6}, "formation_energy_ev_per_atom": {"mean": -1.504, "standard_error": 0.008, "cells": 6}, "reuss_lower_bound_on_youngs_modulus_gpa": 199.322, "neighbours": {"N": {"Si": {"number": 2.627, "median_distance_angstrom": 1.735}, "Zr": {"number": 0.504, "median_distance_angstrom": 2.215}}, "O": {"Si": {"number": 1.846, "median_distance_angstrom": 1.644}, "Zr": {"number": 0.5, "median_distance_angstrom": 2.229}}, "Si": {"N": {"number": 3.356, "median_distance_angstrom": 1.735}, "O": {"number": 0.667, "median_distance_angstrom": 1.644}}, "Zr": {"N": {"number": 4.633, "median_distance_angstrom": 2.215}, "O": {"number": 1.3, "median_distance_angstrom": 2.229}}}, "spectrum": {"note": "Near and below the gap it includes the defect states that so fast a quench leaves.", "photon_energy_ev": [2.5, 3.0, 3.5, 4.0, 4.5, 5.0, 5.5, 6.0, 6.5], "epsilon_2": [0.0, 0.0, 0.012, 0.137, 0.599, 1.068, 1.539, 1.893, 2.231]}, "notes_on_the_results": {"remarks": ["HSE06's highest filled and lowest empty levels at Γ, which may be a defect's, lie 4.09, 3.57, 3.26, 3.69 eV apart in the cells. It puts the six levels on each side of the gap 0.95 eV further apart, on average, than r²SCAN does.", "Tauc's line is fitted to the cells' mean r²SCAN spectrum of independent electrons, raised by that much, where α is 30,000 to 200,000 cm⁻¹. α first reaches 10,000 cm⁻¹ at 4.00 eV and 100,000 cm⁻¹ at 4.90 eV.", "The cells' own indices are 2.053, 2.056, 2.093, 2.089, and those cells' mean density is 3.390 g/cm³."]}, "run_times": ["melt and quench on the learned potential PET-MAD-S 1.6 (with VASP's single points, to correct its pressure), 6 runs (100 atoms): 6,387 to 6,764 s each on 4 vCPUs (Intel Xeon).", "r²SCAN+rVV10 relaxation in VASP, 6 runs (100 atoms): 273 to 1,054 s each on 16 vCPUs (AMD EPYC, Intel Xeon).", "r²SCAN response to a field in VASP, 4 runs (100 atoms): 711 to 1,446 s each on 16 vCPUs (AMD EPYC, Intel Xeon).", "r²SCAN+rVV10 force constants in VASP, 4 runs (100 atoms): 343 to 691 s each on 16 vCPUs (AMD EPYC).", "r²SCAN+rVV10 elastic constants in VASP, 6 runs (100 atoms): 478 to 854 s each on 16 vCPUs (AMD EPYC, Intel Xeon).", "HSE06 levels in VASP, 4 runs (100 atoms): 100 to 153 s each on 16 vCPUs (AMD EPYC, Intel Xeon).", "r²SCAN optical spectrum in VASP, 4 runs (100 atoms): 325 to 552 s each on 16 vCPUs (AMD EPYC, Intel Xeon)."]}